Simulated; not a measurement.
{"formula": "Ag", "space_group": "Fm-3m", "property": "the elastic constants, and the bulk, shear and Young's moduli", "method": {"name": "small strains, starting from the crystal as relaxed in SCAN", "program": "VASP 6.6.1", "run_in": "SCAN", "as_run": ["VASP strained the relaxed crystal, in SCAN."], "in_general": "The cell is strained slightly along each independent direction, its atoms are relaxed, and the elastic constants are read from the stresses, in the ground state's own method and magnetic order. The moduli are Hill's means for a dense polycrystal at 0 K. They say how a perfect crystal gives at first, and nothing of when it yields or breaks. Our DFT code, VASP or ABINIT gives the forces and stresses, and our own scripts fit the constants to them. Outside our DFT code they also relax the atoms, and they correct VASP's stress for its cutoff."}, "notes": ["VASP strained the relaxed crystal, in SCAN."], "values": {"bulk_modulus_in_GPa": 110, "shear_modulus_in_GPa": 31, "Young's_modulus_in_GPa": 85}, "structure": {"cell": {"a": 4.085}, "sites": [["Ag", "4a", 0, 0, 0]], "relaxed_in": "SCAN", "starting_structure": "a measured one from the Crystallography Open Database"}, "notes_on_the_results": {"notes": ["Elastic constants in GPa (atoms relaxed under strains of about 2%): C₁₁ = 132, C₁₂ = 98.2, C₄₄ = 46.3.", "A polycrystal, by Hill's mean: bulk modulus 110 GPa, shear modulus 31.0 GPa, Young's modulus 85.0 GPa, Poisson's ratio 0.37."]}, "run_times": {"this_calculation": ["The learned potential PET-OMat, finite-difference Hessian to precondition DFT's relaxation, 2 runs (1 atom): 1 s each on 4 vCPUs (AMD EPYC).", "VASP, SCAN relaxation in a fixed cell for the elastic constants, 2 runs (1 atom, 28×28×28 k-mesh, 1 step): 1.8 to 2.1 min each on 16 vCPUs (AMD EPYC).", "Together these used 63 vCPU-minutes."]}}